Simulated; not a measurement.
{"subject": "Segregation of Ta in place of Rh to the Σ3 (111)[1-10] symmetric tilt boundary of RhAl (CsCl type)", "series": ["Guests in place of Rh at the Σ3 (111)[1-10] symmetric tilt boundary of RhAl (CsCl type), in which the guest changes", "Ta in place of Rh at the grain boundaries of RhAl (CsCl type), in which the boundary changes"], "method": "Plane-wave PAW r²SCAN, at a cutoff of 450 eV, with no spin–orbit coupling, zero-point energy or entropy. The periodic cell has 112 sites and one guest for every 0.61 nm² of the boundary, 8.4 Å from its images. Its size is fixed, and its second boundary, whose atoms are held, is 12.4 Å away. The learned potential PET-MAD proposed forms at the boundary from 24 starts. r²SCAN relaxed 2 of those forms, mostly the likeliest to be lowest. The perfect crystal, in a cell of 128 sites, was searched likewise. Throughout, the perfect crystal included, the guest replaces one Rh atom. It may prefer another sort of site, which isn't compared here. A guest beside a vacancy wasn't tried, and a large one may lie lower there. Relaxations ran to 0.015 eV/Å, looser than the program's default, on 6 k-points with a Gaussian smearing of 0.25 eV. Each energy is a single point on 39 k-points, at a smearing of 0.15 eV, with a search for lower electronic states, extrapolated to no smearing. In those the program solves a few k-points and interpolates to the rest, which isn't its default, and the search's trials take a coarser mesh. The other cells' meshes are about as dense. The other methods are such single points on r²SCAN's lowest structures, scaled to their own volume of RhAl: PBEsol (360 eV, lengths × 0.9977) and RPBE (360 eV, lengths × 1.0142). Neighbours are an element's atoms up to 1.25 times as far as its nearest. A Bader charge is left out where the program warned that the basins are ill-defined. A segregation energy is a form's energy less that of the guest's lowest form in the perfect crystal, so a negative one means that the boundary binds it. Whether the guest would dissolve or precipitate isn't tested.", "known_errors": "In our tests on 6 cases in conducting compounds, twice the area moved the lowest segregation energy by 0.03 eV on average (3% of the mean size, and at most 0.05 eV), and the change in the work of separation by 0.02 eV on average (2% of the mean size, and at most 0.03 eV). Harder searches on other potentials found a form over 0.05 eV lower, in the bulk or at the boundary, in 1 of 20 random cases, and on the faces in 1 of 20. The wider cells were of NiAl, RuAl and TiN, the searches were in those, ZrN and TaN, and neither had a silicide or an antisite.", "lab_check": "Too few measurements could be compared to pass or fail our segregation energies in conducting compounds. Against the only one, a loosely measured free energy in NiAl, r²SCAN bound the guest too strongly, by 438% of the measured size.", "clean_boundary": {"method": "r²SCAN", "crystal": "CsCl type", "sigma": 3, "disorientation_deg": 60.0, "energy_J_m2": 1.667, "excess_volume_A": 0.4, "work_of_separation_J_m2": 3.26, "roomiest_hole_radius_A": 2.08, "roomiest_hole_radius_in_the_bulk_A": 1.67, "repeat_in_coincidence_cells": 1, "found_by": "A search of 989 trials on interatomic potentials, ranked by the learned PET-MAD, varied the grains' slide, the boundary's number of atoms and its repeat, at the crystal's composition. r²SCAN relaxed the lowest candidates, and this is the lowest of those that ended soundly, or the simplest that ties with it."}, "in_the_perfect_crystal": [{"form": "in place of Rh", "r²SCAN": {"site_without_the_guest": {"neighbours": "8 Al at a mean 2.58 Å and 6 Rh at a mean 2.98 Å", "Voronoi_volume_A3": 13.2}, "guest_to_neighbours_A": {"Al": [2.65, 2.65, 2.65, 2.65, 2.65, 2.65, 2.66, 2.66], "Rh": [2.99, 2.99, 3.0, 3.0, 3.0, 3.0]}, "guest_Voronoi_volume_A3": 14.1, "largest_move_of_the_host_A": 0.08, "guest_Bader_charge_e": -0.77, "guest_Hirshfeld_moment_muB": 1.16}, "PBEsol": {"guest_Hirshfeld_moment_muB": 0.0}, "RPBE": {"guest_Hirshfeld_moment_muB": 0.61}}], "at_the_boundary": [{"form": "in place of Rh, on the plane (the roomiest site)", "such_places_per_nm2": 6.51, "r²SCAN": {"site_without_the_guest": {"neighbours": "8 Al at a mean 2.72 Å and 6 Rh at a mean 3.11 Å", "Voronoi_volume_A3": 16.2}, "guest_to_neighbours_A": {"Al": [2.76, 2.76, 2.76, 2.76, 2.77, 2.77, 2.81, 2.81], "Rh": [3.11, 3.11, 3.11, 3.11, 3.11, 3.11]}, "guest_Voronoi_volume_A3": 17.0, "largest_move_of_the_host_A": 0.1, "guest_Hirshfeld_moment_muB": 0.0, "segregation_energy_eV": -1.73}, "PBEsol": {"guest_Hirshfeld_moment_muB": 0.0}, "RPBE": {"guest_Hirshfeld_moment_muB": 0.0}}, {"form": "in place of Rh, 1.1 Å from the plane (the tightest site)", "such_places_per_nm2": 13.02, "r²SCAN": {"site_without_the_guest": {"neighbours": "7 Al at a mean 2.54 Å and 6 Rh at a mean 3.05 Å", "Voronoi_volume_A3": 14.4}, "guest_off_that_site_A": 0.82, "guest_to_neighbours_A": {"Rh": [2.63, 2.63, 2.63, 2.98], "Al": [2.69, 2.69, 2.69, 2.91, 2.91, 2.91, 3.3, 3.35, 3.36, 3.36]}, "guest_Voronoi_volume_A3": 15.8, "largest_move_of_the_host_A": 0.26, "guest_Hirshfeld_moment_muB": 0.0, "segregation_energy_eV": -0.82}}], "lowest_form": {"segregation_energy_eV": {"r²SCAN": -1.73, "PBEsol": -1.74, "RPBE": -1.61}, "agreement": "The methods agree on the sign. In r²SCAN, PBEsol and RPBE the boundary binds the guest. They span 0.13 eV, or 7% of the largest."}, "cohesion": {"method": "The cell is parted at a weak cut, though not the weakest, by 13 Å of vacuum, with a dipole correction, and relaxed. The change in the work of separation is the guest's energy on the faces less that in its lowest form at the boundary (Rice and Wang's measure), so a positive one strengthens it and a negative one embrittles it. This is ideal brittle parting, with no plasticity, and it matters only as far as the guest gathers there. r²SCAN relaxed 3 of the potential's forms on the faces.", "lab_check": "Too few measurements could be compared to pass or fail our changes to cohesion in conducting compounds. r²SCAN had the right sign for 0 of 2 guests that mechanical tests find to strengthen NiAl's boundaries, or for 2 of 2 with the guest left where the cut finds it. No other compound was checked.", "doubts": ["Some of these results are doubtful; see the notes after them."], "with_the_guest_in_its_lowest_form_on_or_just_under_either_face": {"form": "in place of Rh, 1.2 Å beneath the outermost plane of a face that ends in Rh", "r²SCAN": {"site_without_the_guest": {"neighbours": "7 Al at a mean 2.57 Å and 6 Rh at a mean 2.94 Å", "Voronoi_volume_A3": 14.5}, "guest_off_that_site_A": 0.4, "guest_to_neighbours_A": {"Rh": [2.49, 2.49, 2.49], "Al": [2.72, 2.72, 2.72, 2.81, 2.81, 2.81, 2.9]}, "guest_Voronoi_volume_A3": 15.4, "largest_move_of_the_host_A": 0.24, "guest_Bader_charge_e": 1.05, "guest_Hirshfeld_moment_muB": 0.0, "change_in_work_function_eV": -0.12, "segregation_energy_eV": -2.39}, "PBEsol": {"guest_Hirshfeld_moment_muB": 0.0}, "RPBE": {"guest_Hirshfeld_moment_muB": 0.0}, "change_in_work_of_separation_eV_per_guest": {"r²SCAN": -0.66, "PBEsol": -0.67, "RPBE": -0.59}, "at_this_coverage": {"r²SCAN": {"J_m2": -0.17, "percent_of_the_clean_work": -5.3}}, "agreement": "The methods agree on the sign. In r²SCAN, PBEsol and RPBE it lowers the work of this parting, which may not be the easiest. They span 0.08 eV, or 12% of the largest."}, "with_the_guest_left_where_that_cut_finds_it": {"form": "in place of Rh, in the outermost plane of a face", "r²SCAN": {"site_without_the_guest": {"neighbours": "4 Al at a mean 2.46 Å and 3 Rh at a mean 2.91 Å"}, "guest_to_neighbours_A": {"Al": [2.58, 2.74, 2.74, 2.75], "Rh": [2.74, 2.74, 2.74]}, "largest_move_of_the_host_A": 0.27, "guest_Bader_charge_e": 0.31, "guest_Hirshfeld_moment_muB": 1.25, "change_in_work_function_eV": -0.44, "segregation_energy_eV": -1.36}, "PBEsol": {"guest_Hirshfeld_moment_muB": 0.62}, "RPBE": {"guest_Hirshfeld_moment_muB": 0.93}, "change_in_work_of_separation_eV_per_guest": {"r²SCAN": 0.37, "PBEsol": 0.58, "RPBE": 0.68}, "at_this_coverage": {"r²SCAN": {"J_m2": 0.1, "percent_of_the_clean_work": 3.0}}, "agreement": "The methods agree on the sign. In r²SCAN, PBEsol and RPBE it raises the work of this parting, which isn't the easiest. They span 0.31 eV, or 46% of the largest."}, "notes_on_the_results": {"doubts": ["Relaxed again without the guest, the host of the form that the cut leaves ends in another form, 0.24 eV below the clean parted cell in r²SCAN. The guest's energies there count from that host. If it takes that form only once the guest has gone, they're too high by as much.", "So its faces are metastable, and the value of a guest that disturbs them is unsure by up to about 0.3 eV."]}}, "structure": {"about": "The lowest form at the boundary, relaxed in r²SCAN, in Å, from the guest outwards. The boundary is normal to z.", "cell": [[8.425, 0.0, 0.0], [4.212, 7.296, 0.0], [0.0, 0.0, 24.867]], "atoms": "Ta 0.00 0.00 0.00; Al 2.15 1.24 1.22; Al -2.15 1.24 -1.22; Al 2.15 1.23 -1.22; Al -2.15 1.24 1.22; Al 0.00 -2.48 1.22; Al 0.00 -2.48 -1.22; Al 0.00 -0.01 2.81; Al 0.00 -0.01 -2.81; Rh 0.00 2.41 -1.96; Rh 0.00 2.41 1.96; Rh 2.09 -1.21 1.96; Rh -2.09 -1.21 -1.96; Rh -2.10 -1.21 1.96; Rh 2.10 -1.21 -1.96; Rh -2.13 -3.63 0.00; Rh -4.21 -0.03 0.00; Rh 2.11 1.21 3.70; Rh -2.11 1.21 -3.70; Rh -2.11 1.22 3.70; Rh 2.11 1.22 -3.70; Rh 0.00 -2.44 3.70; Rh 0.00 -2.44 -3.70; Al -4.21 -0.02 -2.72; Al -4.21 -0.02 2.72; Al -2.12 -3.65 -2.72; Al -4.21 -2.44 -1.23; Al -2.12 -3.65 2.72; Al -4.21 -2.44 1.23; Al 0.00 2.43 -4.49; Al 0.00 2.43 4.49; Al 2.11 -1.22 4.49; Al -2.11 -1.22 -4.49; Al -2.11 -1.22 4.49; Al 2.11 -1.22 -4.49; Rh 4.21 2.43 1.97; Rh 4.21 2.43 -1.97; Rh 0.00 0.00 5.38; Rh 0.00 0.00 -5.38; Rh -4.21 -2.44 -3.69; Rh -4.21 -2.44 3.69; Al 4.21 2.43 4.50; Al 4.21 2.43 -4.50; Al 2.11 1.21 6.23; Al -2.11 1.21 -6.23; Al -2.11 1.21 6.23; Al 2.11 1.21 -6.23; Al 0.00 -2.44 6.23; Al 0.00 -2.44 -6.23; Rh 2.11 3.64 5.37; Rh -2.11 3.64 -5.37; Rh 2.11 3.64 -5.38; Rh -2.11 3.64 5.38; Rh -4.21 0.00 -5.37; Rh -4.21 0.00 5.37; Rh -6.29 -3.63 0.00; Rh 0.00 2.43 7.09; Rh 0.00 2.43 -7.09; Rh 2.10 -1.22 7.09; Rh -2.10 -1.22 -7.09; Rh -2.11 -1.22 7.09; Rh 2.11 -1.22 -7.09; Al -6.30 -3.65 -2.72; Al -6.31 -3.65 2.72; Al -4.21 -2.43 -6.23; Al -4.21 -2.43 6.23; Al 0.00 0.00 7.97; Al 0.00 0.00 -7.97; Rh 4.21 2.43 7.09; Rh 4.21 2.43 -7.09; Al 2.11 3.65 7.96; Al -2.11 3.65 -7.96; Al -2.11 3.65 7.96; Al 2.11 3.65 -7.96; Al -4.21 0.00 -7.96; Al -4.21 0.00 7.96; Rh -2.11 1.22 8.76; Rh 2.11 1.22 8.76; Rh -2.11 1.22 -8.76; Rh 0.00 -2.43 8.76; Rh 2.11 1.22 -8.76; Rh 0.00 -2.43 -8.76; Rh -4.21 -2.43 8.76; Rh -4.21 -2.43 -8.76; Al 0.00 2.43 9.73; Al -2.11 -1.22 9.73; Al 2.11 -1.22 9.73; Al 0.00 2.43 -9.73; Al -2.11 -1.22 -9.73; Al 2.11 -1.22 -9.73; Rh 0.00 0.00 10.50; Rh 0.00 0.00 -10.50; Al 4.21 2.43 9.73; Al 4.21 2.43 -9.73; Rh -4.21 0.00 10.50; Rh -2.11 -3.65 10.50; Rh -4.21 0.00 -10.50; Rh -2.11 -3.65 -10.50; Al 0.00 -2.43 11.21; Al 2.11 1.22 11.21; Al -2.11 1.22 11.21; Al 0.00 -2.43 -11.21; Al 2.11 1.22 -11.21; Al -2.11 1.22 -11.21; Al -4.21 -2.43 11.21; Al -4.21 -2.43 -11.21; Rh 2.11 -1.22 12.43; Rh -2.11 -1.22 12.43; Rh 0.00 2.43 12.43; Rh -6.32 -3.65 10.50; Rh -6.32 -3.65 -10.50; Rh 4.21 2.43 12.43"}, "run_times": ["relaxations with the learned potential PET-MAD, which propose the guest's sites, 3 runs (112 to 128 atoms): 52 to 60 s each on 16 vCPUs (Intel Xeon).", "r²SCAN relaxation, 14 runs (112 to 128 atoms): 104 to 858 s each on 8 vCPUs (AMD EPYC, Intel Xeon).", "r²SCAN single point, with a search for lower electronic states, in the DFT code, 6 runs (112 to 128 atoms): 30 to 68 s each on one H100.", "r²SCAN single point, with a search for lower electronic states, in the DFT code (128 atoms): 760 s on 16 vCPUs (Intel Xeon).", "PBEsol stresses of the perfect crystal, for its lattice, in the DFT code (2 atoms): 10 s on 16 vCPUs (AMD EPYC).", "PBEsol single point, with a search for lower electronic states, in the DFT code, 3 runs (112 to 128 atoms): 21 to 43 s each on one H100.", "RPBE stresses of the perfect crystal, for its lattice, in the DFT code (2 atoms): 8 s on 16 vCPUs (AMD EPYC).", "RPBE single point, with a search for lower electronic states, in the DFT code (128 atoms): 308 s on 16 vCPUs (Intel Xeon).", "RPBE single point, with a search for lower electronic states, in the DFT code (128 atoms): 17 s on one H200.", "r²SCAN single point, with a search for lower electronic states, in the DFT code, 3 runs (112 atoms): 775 to 1,908 s each on 8 vCPUs (AMD EPYC, Intel Xeon).", "PBEsol single point, with a search for lower electronic states, in the DFT code, 5 runs (112 atoms): 294 to 548 s each on 8 vCPUs (AMD EPYC, Intel Xeon).", "RPBE single point, with a search for lower electronic states, in the DFT code, 5 runs (112 atoms): 364 to 808 s each on 8 vCPUs (AMD EPYC, Intel Xeon).", "r²SCAN single point, with a search for lower electronic states, in the DFT code (112 atoms): 47 s on one H200.", "RPBE single point, with a search for lower electronic states, in the DFT code (112 atoms): 24 s on one H100."]}